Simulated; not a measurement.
{"formula": "Ba5Nb2O10", "space_group": "Cmc2_1", "property": "surface energy and band edges", "of": {"face": "(1 1 0)", "termination": "half a plane of Ba4O2, with O at 0.21 Å beneath it as cut"}, "method": {"name": "r²SCAN on a slab, with HSE06 for the band edges that are marked so", "program": "dft", "known_error": "In our tests on ten faces, ionisation energies were on average 0.4 eV off in HSE06 and 0.8 in r²SCAN, and up to 1.1 and 1.7 too low (MgO), and seven faces' affinities 0.3 and 0.4 eV off on average, and up to 0.9 and 1.2; the surface energy is untested."}, "notes": ["The band edges are the crystal's own, and leave out the face's states in the gap.", "The cut leaves half of one plane on each side, and a face that ends in a whole plane can have very different values.", "The cut breaks 25.2 Ba–O (2.54 to 3.27 Å) bonds per nm², for the two new faces together.", "The slab is bare and stoichiometric. A learned potential (PET-OMat) chose its cut and starting positions, from which r²SCAN relaxed it, with its middle held. A reconstruction may have been missed.", "The remaining notes are on the crystal's structure and ground state.", "In a wide-gap oxide of Ti, V, Nb, Ta, Mo or W, the gap in r²SCAN is typically 0 to 15% below the measured edge of absorption, by our tests."], "caution": "Some of these results are doubtful; see the notes after them.", "structure": {"cell": {"a": 6.045, "b": 10.603, "c": 18.197}, "sites": [["Ba", "4a", 0, 0.0038, 0], ["Ba", "4a", 0, 0.0047, 0.2302], ["Ba", "4a", 0, 0.3111, 0.3874], ["Ba", "4a", 0, 0.3245, 0.6139], ["Ba", "4a", 0, 0.3477, 0.8425], ["Nb", "4a", 0, 0.3356, 0.0355], ["Nb", "4a", 0, 0.3407, 0.1967], ["O", "4a", 0, 0.071, 0.366], ["O", "4a", 0, 0.193, 0.1272], ["O", "4a", 0, 0.4769, 0.9734], ["O", "4a", 0, 0.4874, 0.7332], ["O", "8b", 0.2218, 0.407, 0.1109], ["O", "8b", 0.2289, 0.2373, 0.9904], ["O", "8b", 0.2398, 0.2847, 0.2549]], "relaxed_in": "r²SCAN", "starting_structure": "a calculated one from the Alexandria database", "slab": {"atoms": 102, "thickness_A": 15.8, "surface_cell": {"a": 6.1, "b": 18.2, "gamma": 90.0}}}, "values": {"surface_energy_J_per_m2": 0.7, "ionisation_energy_eV": 3.59, "electron_affinity_eV": 0.39, "ionisation_energy_hse06_eV": 4.27, "electron_affinity_hse06_eV": 0.1, "gap_at_face_eV": 2.87, "empty_surface_states_below_conduction_bottom_eV": 0.33, "tensile_surface_stress_averaged_over_directions_N_per_m": 0.6, "outer_atoms_move_out_from_slab_middle_A": {"Ba": {"least": -0.27, "greatest": -0.16}, "O": -0.05}}, "ground_state": {"method": "r²SCAN", "program": "dft", "energy_above_hull_meV_per_atom": 17, "magnetic_order": "none"}, "notes_on_the_results": {"notes": ["The lowest of the face's empty states lies only 0.72 eV under the vacuum level, and so may reach well outside the face.", "The surface stress isn't converged with thickness: a thinner slab gives 0.4 N/m.", "Another cut of this face gives 0.74 J/m²."]}, "run_times": {"this_property": ["The learned potential PET-OMat, first guess at the structure, which DFT may not use (34 atoms): 10 s on 4 vCPUs (Intel Xeon).", "The learned potential PET-OMat, screening and relaxations of candidate slabs, 4 runs: from 3.4 min (at most 128 atoms, 1 face) to 15 min (at most 128 atoms, 9 faces) on 16 vCPUs (AMD EPYC), summing to 27 min.", "r²SCAN single point, 16 runs: from 13 s (68 atoms, 4 k-points, cell with vacuum) to 4.8 min (68 atoms, 216 k-points) on 16 vCPUs, summing to 22 min.", "r²SCAN single point (136 atoms, 54 k-points, cell with vacuum): 4.9 min on 32 vCPUs (AMD EPYC).", "r²SCAN single point, 4 runs: from 62 s (68 atoms, 2 k-points, cell with vacuum) to 81 s (34 atoms, 40 k-points) on 4 vCPUs (Intel Xeon), summing to 4.8 min.", "r²SCAN relaxation in a fixed cell, 10 runs (cell with vacuum): from 27 s (68 atoms, 3 k-points, 8 steps) to 2.6 min (136 atoms, 6 k-points, 9 steps) on 16 vCPUs, summing to 12 min.", "r²SCAN single point with band energies, 5 runs (8 k-points, cell with vacuum): from 1.8 min (102 atoms, bands at 10 k-points) to 6.8 min (136 atoms, bands at 17 k-points) on 16 vCPUs, summing to 20 min.", "r²SCAN single point with band energies, 2 runs (34 atoms, bands at 1 k-point): 22 s (9 k-points) and 26 s (12 k-points) on 4 vCPUs (Intel Xeon).", "HSE06 single point with band energies (34 atoms, 9 k-points, bands at 4 k-points): 57 s on 16 vCPUs (Intel Xeon).", "HSE06 single point, 5 runs (68 atoms, cell with vacuum): from 88 s to 2.1 min (both of those: 2 k-points) on 16 vCPUs (Intel Xeon), summing to 9.0 min.", "Together these used 27 vCPU-hours.", "These runs were for 5 cuts of its faces together."]}}